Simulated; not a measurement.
{"formula": "C14H10F6N6", "space_group": "C2/c", "property": "electric field gradients and quadrupole couplings", "method": {"name": "r²SCAN+rVV10", "program": "dft", "known_error": "In our tests on 74 crystals, 83 quadrupole couplings of various elements lay typically 10% from the measured ones, and within 25% four times in five, though small ones can be far off."}, "notes": ["The gradients are for atoms at rest. Vzz is the tensor's principal value of largest size. A coupling is the size of eQVzz/h, for the isotope's tabulated quadrupole moment Q (Stone, IAEA, INDC(NDS)-0833, 2021). A site's number counts its element's sites in the structure's order.", "Our tests had no ²H, and no ¹⁴N in a molecule. Where water or a CH₃, NH₃ or NH₄ group turns, a measured coupling is an average, and can be far smaller.", "The remaining notes are on the crystal's structure and ground state.", "In a crystal of molecules, the gap in r²SCAN+rVV10 was typically 35 to 45% narrower than by G₀W₀ in our tests."], "caution": "Some of these results are doubtful; see the notes after them.", "values": {"sites": {"C1": {"Vzz_1e21_V_per_m2": 2.09, "asymmetry": 0.33}, "C2": {"Vzz_1e21_V_per_m2": 3.1, "asymmetry": 0.79}, "C3": {"Vzz_1e21_V_per_m2": -2.63, "asymmetry": 0.43}, "C4": {"Vzz_1e21_V_per_m2": -3.88, "asymmetry": 0.03}, "C5": {"Vzz_1e21_V_per_m2": 1.46, "asymmetry": 0.22}, "C6": {"Vzz_1e21_V_per_m2": -1.08, "asymmetry": 0.78}, "C7": {"Vzz_1e21_V_per_m2": 1.38, "asymmetry": 0.62}, "C8": {"Vzz_1e21_V_per_m2": -2.97, "asymmetry": 0.09}, "H1": {"Vzz_1e21_V_per_m2": 2.79, "asymmetry": 0.07, "isotope": "2H", "quadrupole_coupling_size_MHz": 0.193, "highest_NQR_line_MHz": 0.148}, "H2": {"Vzz_1e21_V_per_m2": 2.93, "asymmetry": 0.05, "isotope": "2H", "quadrupole_coupling_size_MHz": 0.203, "highest_NQR_line_MHz": 0.155}, "H3": {"Vzz_1e21_V_per_m2": 2.79, "asymmetry": 0.05, "isotope": "2H", "quadrupole_coupling_size_MHz": 0.193, "highest_NQR_line_MHz": 0.147}, "H4": {"Vzz_1e21_V_per_m2": 2.94, "asymmetry": 0.07, "isotope": "2H", "quadrupole_coupling_size_MHz": 0.203, "highest_NQR_line_MHz": 0.156}, "H5": {"Vzz_1e21_V_per_m2": 2.76, "asymmetry": 0.04, "isotope": "2H", "quadrupole_coupling_size_MHz": 0.191, "highest_NQR_line_MHz": 0.145}, "H6": {"Vzz_1e21_V_per_m2": 2.71, "asymmetry": 0.04, "isotope": "2H", "quadrupole_coupling_size_MHz": 0.188, "highest_NQR_line_MHz": 0.142}, "N1": {"Vzz_1e21_V_per_m2": -9.14, "asymmetry": 0.14, "Vzz_axis": "at 56° to its shortest bond (to C)", "isotope": "14N", "quadrupole_coupling_size_MHz": 4.52, "highest_NQR_line_MHz": 3.55}, "N2": {"Vzz_1e21_V_per_m2": -6.89, "asymmetry": 0.44, "Vzz_axis": "at 89° to its shortest bond (to N)", "isotope": "14N", "quadrupole_coupling_size_MHz": 3.41, "highest_NQR_line_MHz": 2.93}, "N3": {"Vzz_1e21_V_per_m2": -8.71, "asymmetry": 0.88, "Vzz_axis": "at 34° to its shortest bond (to C)", "isotope": "14N", "quadrupole_coupling_size_MHz": 4.31, "highest_NQR_line_MHz": 4.18}, "F1": {"Vzz_1e21_V_per_m2": 27.3, "asymmetry": 0.04}, "F2": {"Vzz_1e21_V_per_m2": 27.6, "asymmetry": 0.05}, "F3": {"Vzz_1e21_V_per_m2": 27.4, "asymmetry": 0.03}}}, "structure": {"cell": {"a": 8.263, "b": 15.722, "c": 10.822, "beta": 98.31}, "sites": [["C", "4e", 0, 0.0442, 0.25], ["C", "4e", 0, 0.2138, 0.25], ["C", "8f", 0.0757, 0.0918, 0.3498], ["C", "8f", 0.1052, 0.3691, 0.9389], ["C", "8f", 0.1516, 0.1605, 0.624], ["C", "8f", 0.1896, 0.4529, 0.9556], ["C", "8f", 0.1943, 0.4826, 0.3663], ["C", "8f", 0.2084, 0.0801, 0.5731], ["H", "4e", 0, 0.2829, 0.25], ["H", "4e", 0, 0.9758, 0.25], ["H", "8f", 0.0204, 0.1694, 0.596], ["H", "8f", 0.1425, 0.4824, 0.269], ["H", "8f", 0.1777, 0.1579, 0.7257], ["H", "8f", 0.2131, 0.2159, 0.5916], ["N", "8f", 0.0756, 0.1762, 0.3522], ["N", "8f", 0.1622, 0.0501, 0.4538], ["N", "8f", 0.2233, 0.0282, 0.9356], ["F", "8f", 0.0459, 0.3772, 0.6264], ["F", "8f", 0.0896, 0.3322, 0.048], ["F", "8f", 0.1867, 0.3138, 0.8746]], "relaxed_in": "r²SCAN+rVV10", "starting_structure": "a measured one from the Crystallography Open Database"}, "ground_state": {"method": "r²SCAN+rVV10", "program": "dft", "energy_above_hull_meV_per_atom": 297, "magnetic_order": "none"}, "notes_on_the_results": {"notes": ["By Löwdin's projections, N1's p orbital along the axis of Vzz holds 1.60 electrons, and the two across it 1.15 each on average; N2's p orbital along the axis of Vzz holds 1.48 electrons, and the two across it 1.13 each on average; N3's p orbital along the axis of Vzz holds 1.53 electrons, and the two across it 1.12 each on average. These counts move charge from anions to cations, so they compare only between sites with like neighbours, and to about 0.03 electron. In our tests such counts followed large changes of a gradient, but not always those of about 10%.", "Where the asymmetry is near 1, Vzz's sign and axis say little.", "The remaining notes are on the crystal's structure and ground state.", "Its volume ends 7% smaller than in the measured structure from which it began. The calculation leaves out thermal and zero-point expansion."]}, "run_times": {"this_property": ["r²SCAN+rVV10 single point with electric field gradients (72 atoms, 60 k-points): 26 s on 16 vCPUs (Intel Xeon).", "r²SCAN+rVV10 single point (72 atoms, 60 k-points): 42 s on 16 vCPUs (Intel Xeon).", "Together these used 18 vCPU-minutes."]}}